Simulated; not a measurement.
{"material": "amorphous SiO₂/largely crystalline HfO₂ with an oxide layer of 75% In and 25% Mg", "family": "dipole layers between amorphous silica and largely crystalline hafnia", "design": {"dopant": "Mg", "codopant": "In", "share": 75}, "added_cations_1e14_per_cm2": {"In": 5.44, "Mg": 1.81}, "method": "Learned potentials made this structure. NEP89 quenched the two films, and PET-MAD relaxed them, and then, with every mass set to 25 u, melted the middle of the stack at 5000 K, held it at 3200 K for 4.5 ps, cooled it to 1400 K in 9 ps and then to 100 K, and relaxed it. r²SCAN at 500 eV (PAW, Γ point, dipole correction) then relaxed it for up to 12 steps, towards 0.12 eV/Å. Atoms tagged 0 stayed where the potentials put them, and those tagged 2 moved as one body. The undoped stacks' and crystalline oxides' values were calculated beforehand in the DFT code, with the same PAW files. A threshold shift is the vacuum step of a blank, which is the same stack with a layer of HfO₂, less this stack's.", "check_against_measurements": "This method missed its check: for six elements, differences between mean shifts were 0.32 V off, where 0.25 was allowed and predicting no change gives 0.44. That supports a large change's direction, and not its size. The other quantities are unchecked. No measured shift was compared for In.", "limits": "There is no silicon channel, gate metal or fixed charge, and the layer was put at the interface by hand. The potentials have no explicit long-range electrostatics. PET-MAD's energies favour large dipoles more than r²SCAN's do, so it probably exaggerates differences between layers. The slab's free faces can set its gap. The melt's height is fixed by an assumed volume for each oxide, which the added thickness mostly repeats.", "note": "This is one small glass. Its step scatters from glass to glass by 0.6 to 1.2 V, depending on the layer, so only the mean of many is a prediction. A state's shares are as the DFT code divides it among the atoms, and another division would give other shares.", "zero_of_the_shifts": "The blank only adds HfO₂ to HfO₂, which should shift nothing, yet its vacuum step lies 0.26 ± 0.05 V from that of the stack with no layer, for an unknown cause. So the zero of these shifts is unsure by about that much, and those from the blank were mostly more negative than the measured ones.", "threshold_shift_of_all_cells_V": {"mean": -0.276, "standard_error": 0.065, "cells": 128, "mean_from_the_stack_with_no_layer": -0.012}, "r2SCAN": {"vacuum_step_hafnia_less_silica_eV": -1.678, "slab_gap_eV": 2.592, "highest_filled_state_shares": {"O": 0.95, "Si": 0.03, "Hf": 0.0, "In": 0.0, "Mg": 0.01}, "lowest_empty_state_shares": {"O": 0.53, "Si": 0.03, "Hf": 0.03, "In": 0.38, "Mg": 0.02}, "threshold_shift_V": 0.185, "largest_force_left_eV_per_angstrom": 0.102, "dopants": {"In": {"effective_coordination_number": 4.35, "oxygen_bond_angstrom": 2.109, "share_of_its_oxygens_on_Si": 0.55, "share_of_its_oxygens_on_Hf": 0.4}, "Mg": {"effective_coordination_number": 3.37, "oxygen_bond_angstrom": 1.976, "share_of_its_oxygens_on_Si": 0.43, "share_of_its_oxygens_on_Hf": 0.43}}, "Si_O_Si_bridges": 41, "oxygens_on_one_Si": 13, "O_O_bonds": 0}, "HSE06_on_that_structure": {"vacuum_step_hafnia_less_silica_eV": -1.833, "slab_gap_eV": 3.706}, "structure_from_the_learned_potentials": {"cell_angstrom": [10.5, 10.5, 29.0], "elements": "O Si Si O O Si Si O O Si O O Si O O O O O Si O O O O O O O O O Si O O Si O O O Si Si O O O Si O O O Si O O Si O O Si Si Si O Si O O O O Si O O Si Si Si O Si Si O O O O Hf Hf O Hf Hf O O O Hf Hf O O O O O O O O O O Hf O O O Hf Hf Hf O O O O O O Hf O Hf O O O O O O O O O Hf Hf Hf O O O Hf O O O Hf O O Hf Hf Hf O O Hf O O Hf O O Hf O Hf In O O O O O In Mg In In In O Mg O O In O O O", "tags": "1000101111101001001100001010101011101111000010000101110001101010001001101211121122121222121222211212211122211212112222212111111212112122221111221111111111111111111", "positions_angstrom": [[9.519, 0.642, 13.504], [2.773, 7.508, 6.19], [5.548, 6.995, 6.994], [3.584, 1.217, 7.936], [2.896, 0.654, 10.463], [3.217, 6.475, 8.701], [9.712, 5.232, 10.708], [3.586, 2.42, 12.227], [5.0, 9.856, 9.55], [5.309, 10.24, 13.369], [7.571, 2.6, 9.406], [2.497, 7.604, 7.79], [2.89, 0.954, 12.056], [8.548, 8.969, 6.032], [0.393, 4.509, 6.769], [0.034, 6.53, 11.315], [6.854, 7.806, 7.506], [10.115, 5.268, 9.132], [4.12, 0.722, 9.388], [4.856, 6.856, 12.539], [9.142, 8.653, 8.603], [6.147, 5.694, 6.233], [2.276, 0.732, 5.803], [8.913, 0.657, 7.57], [10.295, 3.855, 11.323], [10.33, 0.14, 5.425], [3.737, 10.406, 12.921], [8.212, 4.478, 7.476], [0.386, 10.172, 13.478], [4.796, 1.503, 5.653], [7.964, 2.926, 13.751], [2.027, 4.667, 6.723], [3.141, 6.814, 10.257], [0.144, 8.858, 12.593], [5.092, 1.908, 9.866], [0.05, 9.358, 9.023], [6.0, 3.174, 9.497], [6.164, 10.196, 11.974], [6.798, 8.069, 10.593], [2.301, 7.329, 12.602], [6.69, 4.342, 6.934], [7.545, 0.778, 5.309], [4.416, 7.71, 6.038], [2.776, 3.269, 6.313], [6.371, 9.594, 10.478], [5.593, 3.934, 8.076], [2.401, 5.958, 5.755], [9.656, 5.201, 7.585], [9.346, 6.672, 6.974], [0.845, 9.667, 14.939], [8.824, 0.057, 6.038], [4.443, 3.776, 12.014], [0.667, 7.33, 12.554], [0.346, 9.949, 10.375], [1.202, 10.078, 6.13], [2.55, 5.073, 8.211], [4.798, 6.534, 8.355], [8.135, 5.388, 10.893], [5.5, 4.107, 10.761], [6.364, 1.635, 6.066], [6.319, 3.742, 15.637], [6.475, 1.238, 7.648], [6.818, 4.079, 14.124], [3.366, 1.736, 6.42], [7.773, 1.135, 8.632], [0.888, 9.844, 7.721], [3.449, 6.5, 11.822], [8.456, 7.984, 7.298], [6.737, 3.186, 5.821], [0.239, 6.654, 13.944], [7.544, 0.002, 9.746], [1.851, 8.677, 5.537], [4.613, 3.481, 19.514], [4.609, 2.321, 23.265], [5.974, 6.508, 15.947], [8.08, 3.568, 19.598], [1.064, 8.72, 19.498], [2.858, 1.173, 23.689], [9.695, 2.308, 19.437], [3.277, 4.889, 11.971], [2.856, 10.239, 22.162], [6.361, 10.237, 22.16], [2.709, 7.499, 19.53], [4.608, 3.574, 21.683], [9.629, 1.353, 16.274], [6.361, 8.864, 23.63], [9.859, 8.863, 23.641], [8.12, 8.826, 21.678], [8.185, 10.229, 18.191], [2.856, 6.425, 23.69], [6.334, 9.624, 19.96], [4.609, 0.85, 21.874], [9.856, 4.983, 22.166], [8.108, 6.102, 21.87], [6.36, 1.172, 23.688], [4.686, 2.039, 17.987], [8.274, 8.724, 19.584], [4.608, 7.572, 23.262], [2.998, 6.125, 18.046], [1.1, 8.826, 21.678], [8.111, 3.576, 21.681], [9.923, 10.049, 20.007], [9.899, 7.511, 19.86], [6.691, 1.068, 16.517], [1.108, 0.853, 21.873], [2.855, 4.985, 22.168], [4.607, 6.099, 21.875], [1.143, 3.566, 19.498], [6.304, 4.709, 20.003], [6.36, 3.614, 23.636], [2.847, 2.27, 19.722], [8.11, 0.853, 21.87], [4.49, 10.014, 18.065], [2.921, 6.952, 16.184], [1.107, 3.574, 21.686], [2.854, 8.865, 23.63], [6.358, 6.424, 23.689], [8.11, 2.32, 23.264], [6.358, 4.986, 22.165], [6.347, 5.842, 17.621], [4.609, 8.824, 21.678], [1.182, 10.225, 18.047], [8.136, 4.658, 17.938], [6.255, 0.591, 18.342], [5.428, 3.974, 13.275], [5.846, 1.13, 14.082], [9.866, 4.767, 20.011], [8.11, 7.572, 23.261], [2.822, 10.028, 20.018], [9.854, 3.612, 23.64], [9.973, 0.803, 18.182], [2.875, 0.945, 18.22], [1.105, 7.573, 23.263], [2.93, 4.751, 19.999], [9.855, 6.42, 23.69], [9.859, 10.234, 22.164], [9.858, 1.169, 23.691], [1.106, 6.1, 21.874], [4.418, 8.677, 19.584], [9.779, 6.23, 16.283], [0.709, 7.672, 17.797], [9.757, 6.14, 18.244], [2.858, 3.614, 23.641], [1.107, 2.319, 23.268], [0.908, 7.637, 15.716], [6.623, 2.139, 19.557], [5.437, 9.03, 14.366], [4.977, 7.102, 18.548], [7.817, 7.2, 18.388], [1.19, 5.046, 18.118], [6.812, 6.507, 11.908], [9.529, 5.301, 14.631], [1.029, 2.248, 15.722], [7.962, 1.175, 14.933], [4.968, 2.144, 15.758], [0.183, 3.577, 14.462], [4.637, 7.42, 14.946], [1.377, 0.88, 12.766], [4.492, 4.702, 17.872], [9.895, 2.608, 12.786], [7.618, 5.456, 13.757], [1.159, 2.262, 17.854], [2.97, 1.567, 16.073]]}, "structure_after_r2SCAN": {"cell_angstrom": [10.5, 10.5, 29.0], "elements": "O Si Si O O Si Si O O Si O O Si O O O O O Si O O O O O O O O O Si O O Si O O O Si Si O O O Si O O O Si O O Si O O Si Si Si O Si O O O O Si O O Si Si Si O Si Si O O O O Hf Hf O Hf Hf O O O Hf Hf O O O O O O O O O O Hf O O O Hf Hf Hf O O O O O O Hf O Hf O O O O O O O O O Hf Hf Hf O O O Hf O O O Hf O O Hf Hf Hf O O Hf O O Hf O O Hf O Hf In O O O O O In Mg In In In O Mg O O In O O O", "tags": "1000101111101001001100001010101011101111000010000101110001101010001001101211121122121222121222211212211122211212112222212111111212112122221111221111111111111111111", "positions_angstrom": [[9.49, 0.79, 13.488], [2.773, 7.508, 6.19], [5.548, 6.995, 6.994], [3.584, 1.217, 7.936], [2.894, 0.705, 10.459], [3.217, 6.475, 8.701], [9.693, 5.314, 10.701], [3.567, 2.494, 12.219], [4.993, 9.875, 9.522], [5.293, 10.344, 13.32], [7.568, 2.603, 9.41], [2.497, 7.604, 7.79], [2.868, 1.029, 12.043], [8.548, 8.969, 6.032], [0.393, 4.509, 6.769], [-0.028, 6.639, 11.308], [6.854, 7.806, 7.506], [10.115, 5.268, 9.132], [4.117, 0.743, 9.387], [4.819, 6.925, 12.552], [9.142, 8.653, 8.603], [6.147, 5.694, 6.233], [2.276, 0.732, 5.803], [8.913, 0.657, 7.57], [10.305, 3.95, 11.315], [10.33, 0.14, 5.425], [3.705, 10.483, 12.922], [8.212, 4.478, 7.476], [0.352, 10.319, 13.452], [4.796, 1.503, 5.653], [7.891, 3.028, 13.707], [2.027, 4.667, 6.723], [3.138, 6.835, 10.245], [0.062, 8.958, 12.65], [5.094, 1.923, 9.868], [0.05, 9.358, 9.023], [5.998, 3.187, 9.5], [6.121, 10.328, 11.915], [6.77, 8.121, 10.622], [2.264, 7.463, 12.525], [6.69, 4.342, 6.934], [7.545, 0.778, 5.309], [4.416, 7.71, 6.038], [2.776, 3.269, 6.313], [6.35, 9.642, 10.465], [5.593, 3.934, 8.076], [2.401, 5.958, 5.755], [9.656, 5.201, 7.585], [9.346, 6.672, 6.974], [0.848, 9.885, 14.926], [8.824, 0.057, 6.038], [4.413, 3.854, 11.997], [0.632, 7.444, 12.534], [0.441, 9.853, 10.387], [1.202, 10.078, 6.13], [2.55, 5.073, 8.211], [4.798, 6.534, 8.355], [8.108, 5.445, 10.881], [5.468, 4.144, 10.737], [6.364, 1.635, 6.066], [6.275, 3.891, 15.605], [6.475, 1.238, 7.648], [6.788, 4.204, 14.103], [3.366, 1.736, 6.42], [7.773, 1.135, 8.632], [0.888, 9.844, 7.721], [3.416, 6.578, 11.818], [8.456, 7.984, 7.298], [6.737, 3.186, 5.821], [0.294, 6.752, 13.942], [7.555, 0.004, 9.739], [1.851, 8.677, 5.537], [4.555, 3.844, 19.45], [4.574, 2.684, 23.221], [6.028, 6.715, 15.908], [8.046, 3.928, 19.557], [1.073, 9.046, 19.456], [2.823, 1.535, 23.645], [9.654, 2.664, 19.384], [3.242, 4.967, 11.988], [2.821, 10.601, 22.118], [6.326, 10.599, 22.116], [2.719, 7.838, 19.63], [4.573, 3.936, 21.639], [9.564, 1.563, 16.239], [6.326, 9.227, 23.586], [9.824, 9.226, 23.597], [8.084, 9.188, 21.634], [8.142, 10.567, 18.174], [2.821, 6.788, 23.646], [6.295, 9.986, 19.929], [4.574, 1.212, 21.83], [9.821, 5.346, 22.122], [8.073, 6.464, 21.826], [6.324, 1.534, 23.644], [4.629, 2.368, 17.944], [8.228, 9.081, 19.546], [4.573, 7.934, 23.218], [2.89, 6.508, 18.048], [1.065, 9.188, 21.634], [8.076, 3.938, 21.637], [9.9, 10.394, 19.974], [9.89, 7.89, 19.718], [6.607, 1.255, 16.459], [1.072, 1.215, 21.829], [2.82, 5.347, 22.124], [4.572, 6.461, 21.831], [1.088, 3.872, 19.452], [6.271, 5.076, 19.95], [6.325, 3.976, 23.592], [2.8, 2.623, 19.674], [8.076, 1.215, 21.826], [4.445, 10.351, 18.029], [2.956, 7.166, 16.097], [1.072, 3.937, 21.642], [2.819, 9.227, 23.586], [6.323, 6.786, 23.645], [8.076, 2.682, 23.22], [6.323, 5.348, 22.121], [6.3, 6.189, 17.638], [4.574, 9.186, 21.634], [1.125, 10.504, 17.991], [8.127, 5.011, 17.889], [6.206, 0.929, 18.31], [5.401, 4.091, 13.249], [5.795, 1.243, 14.029], [9.824, 5.132, 19.978], [8.075, 7.934, 23.217], [2.788, 10.393, 19.97], [9.819, 3.974, 23.596], [9.933, 1.113, 18.167], [2.834, 1.262, 18.192], [1.07, 7.935, 23.219], [2.869, 5.106, 19.954], [9.82, 6.782, 23.646], [9.824, 10.596, 22.12], [9.823, 1.531, 23.647], [1.071, 6.463, 21.83], [4.39, 9.027, 19.55], [9.729, 6.686, 16.263], [0.99, 7.824, 17.801], [9.742, 6.466, 18.206], [2.823, 3.977, 23.597], [1.072, 2.681, 23.224], [0.968, 7.88, 15.653], [6.602, 2.508, 19.473], [5.496, 9.124, 14.286], [4.9, 7.49, 18.454], [7.761, 7.54, 18.4], [1.126, 5.289, 18.049], [6.791, 6.57, 11.92], [9.478, 5.555, 14.704], [0.962, 2.43, 15.685], [7.899, 1.279, 14.89], [4.91, 2.323, 15.665], [0.069, 3.788, 14.494], [4.654, 7.533, 14.871], [1.351, 0.981, 12.721], [4.432, 5.063, 17.854], [9.814, 2.798, 12.817], [7.602, 5.578, 13.752], [1.108, 2.534, 17.818], [2.915, 1.814, 16.035]]}, "run_times": ["melt and quench of 2 cells with the learned potential PET-MAD, 64 runs (163 atoms): 2,043 to 5,865 s each on 4 vCPUs (AMD EPYC, Intel Xeon).", "r²SCAN relaxation, 128 runs (163 atoms): 87 to 713 s each on 16 vCPUs (AMD EPYC, Intel Xeon).", "HSE06 single point, 4 runs (163 atoms): 634 to 851 s each on 16 vCPUs (AMD EPYC, Intel Xeon)."]}